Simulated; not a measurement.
{"formula": "BiCuS2", "space_group": "Pm", "property": "orbital make-up of the electronic states", "method": {"name": "r²SCAN, with Löwdin's projections of the states", "program": "our DFT code", "known_error": "In our tests on 61 crystals, our DFT code and VASP agreed within 0.05 eV on a centre and 1 point on a share nine times in ten, but another choice of orbitals often changes a share by 10 to 60% of itself, and typically moves a centre by 0.1 eV, or by 0.3 for an early metal's d and 0.7 for a metal's p."}, "notes": ["Our DFT code projects the states on free atoms' orbitals, made orthogonal by Löwdin's method, and our own script averages over energy, so counts and shares are approximate.", "A shell's centre is the mean energy of the middle 80% of its filled states, over all its element's atoms, and its marks are the means around their 10% and 90% points. Its count includes its share of the bonds, so a formally empty shell has one too.", "Energies are from the valence-band top, and states are counted down to −12 eV, or −17 for Bi 6s, Bi 6p and S 3p. A shell may have gaps between its marks, so its centre is a mean and needn't be a level. Weight in a distant band can pull a mark far out, and the centre too.", "The shares of the highest filled and the lowest empty state are means over any states that are degenerate with them. Those within 0.3 eV can differ, since a flatter band nearby can outweigh that state.", "The rest of the states lies in shells that aren't named, such as most elements' outer s, or in no orbital, as between the atoms. Most metals' empty p shells aren't projected on, so their neighbours' counts and shares take in part of that weight.", "These states are calculated without spin–orbit coupling, which would split Bi 6p, and could mix or swap the make-up of the band edges.", "The remaining notes are on the crystal's structure and ground state.", "The ground state's two gaps alone don't show whether spin–orbit coupling has inverted the bands.", "r²SCAN puts Cu's and Ag's filled d levels too high, so such a compound's gap is typically 0.6 to 1.1 eV too narrow, and can close."], "values": {"filled_shells": {"Bi 6s": {"electrons_per_atom": 1.9, "centre_eV": -11.0, "lower_mark_eV": -14.6, "upper_mark_eV": -4.6}, "Bi 6p": {"electrons_per_atom": 2.3, "centre_eV": null, "lower_mark_eV": null, "upper_mark_eV": -1.4}, "Cu 3d": {"electrons_per_atom": 9.7, "centre_eV": -1.97, "lower_mark_eV": -3.9, "upper_mark_eV": -0.8}, "S 3p": {"electrons_per_atom": 4.7, "centre_eV": -3.62, "lower_mark_eV": -5.8, "upper_mark_eV": -0.9}}, "shares_within_0.3_eV_of_the_valence_band_top_percent": {"S 3p": 47, "Cu 3d": 43, "Bi 6p": 4, "Bi 6s": 2, "the rest": 4}, "shares_within_0.3_eV_of_the_conduction_band_bottom_percent": {"Bi 6p": 54, "S 3p": 24, "Cu 3d": 4, "the rest": 18}, "shares_of_the_highest_filled_state_percent": {"S 3p": 50, "Cu 3d": 41, "Bi 6s": 3, "Bi 6p": 2, "the rest": 4}, "shares_of_the_lowest_empty_state_percent": {"Bi 6p": 56, "S 3p": 21, "Cu 3d": 3, "the rest": 20}}, "structure": {"cell": {"a": 3.884, "b": 4.037, "c": 5.91, "beta": 105.14}, "sites": [["Bi", "1a", 0, 0, 0], ["Cu", "1b", 0.3584, 0.5, 0.4714], ["S", "1a", 0.4314, 0, 0.656], ["S", "1b", 0.7652, 0.5, 0.2262]], "relaxed_in": "r²SCAN", "starting_structure": "a calculated one from the Alexandria database"}, "ground_state": {"method": "r²SCAN", "program": "our DFT code", "energy_above_hull_meV_per_atom": 55, "magnetic_order": "none"}, "notes_on_the_results": {"notes": ["Part of Bi 6p lies far down, among the s bands, which pull its lower mark down to −11.8 eV, and can pull its centre too, which comes out at −4.70 eV, so neither is given as a value.", "The remaining notes are on the crystal's structure and ground state.", "The crystal lies 55 meV per atom above another structure of this formula, a measured one (COD 9003581) in space group Pnma."]}, "run_times": {"this_property": ["Our DFT code, r²SCAN single point with density of states (4 atoms, 280 k-points, 2,100-point k-mesh for the density of states): 11 s on 16 vCPUs (AMD EPYC)."]}}